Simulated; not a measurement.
{"formula": "La3As2O7Cl", "space_group": "P4_2/mnm", "property": "relaxed structure and formation energy", "method": {"name": "r²SCAN", "program": "dft", "known_error": "On oxides and halides in our tests, it missed measured formation enthalpies by 0.07 eV per atom and volumes by 1% on average. Its competing phases and elements may have used any of our builds. Put on one zero, their energies agreed within 0.13 meV per atom in nine of ten, but about one magnetic run in fifty ended in another state."}, "notes": ["A learned potential took the relaxation's first steps, and DFT finished it. No distortion of lower symmetry was looked for, except any that an order of spins or orbitals brings, so the crystal may be unstable against one.", "The hull is built from a list of measured and predicted phases of these elements, in the same method. Most of those were relaxed by a learned potential and then loosely by DFT, which in a few left the potential's cell as it was.", "A label such as La1 counts that element's sites, in the structure's order.", "Our list of phases has no other structure of this formula, so none was compared.", "The gap in r²SCAN is typically 20 to 30% too narrow, by our tests."], "values": {"formation_energy_eV_per_atom": -2.876, "energy_above_hull_meV_per_atom": 0, "cohesive_energy_eV_per_atom": 5.85, "band_gap_eV": 3.57, "gap_is_direct": true, "least_direct_gap_eV": 3.57, "density_g_per_cm3": 4.98, "volume_Å3_per_atom": 18.3, "magnetic_order": "none", "dimensions_of_bonding": 3, "is_polar": false, "nearest_neighbours_Å": {"As–O": 1.76, "La–O": 2.36, "La–Cl": 2.97}, "neighbours": {"La1": "6 O (2 at 2.39 and 4 at 2.48 Å) and 2 Cl at 3.35 Å", "La2": "8 O at 2.36 to 2.98 Å and 1 Cl at 2.97 Å [1 more O at 3.45 Å]", "As": "3 O (1 at 1.76 and 2 at 1.79 Å) [AsO₃ trigonal pyramid]", "O1": "4 La at 2.36 Å", "O2": "1 As at 1.76 Å and 3 La (1 at 2.39 and 2 at 2.98 Å)", "O3": "1 As at 1.79 Å and 3 La (1 at 2.48, 1 at 2.58 and 1 at 2.69 Å)", "Cl": "4 La (2 at 2.97 and 2 at 3.35 Å, the nearest two 152° apart)"}, "shortest_distances_of_other_pairs_Å": {"La–La": 3.82}, "lowest_mixture_of_other_formulas": [{"formula": "LaAsO3", "space_group": "P2_1/c", "share_of_atoms": 0.769, "formation_energy_eV_per_atom": -2.667, "structure_is_from": "Alexandria"}, {"formula": "LaOCl", "space_group": "P4/nmm", "share_of_atoms": 0.231, "formation_energy_eV_per_atom": -3.51, "structure_is_from": "the Materials Project"}], "energy_above_that_mixture_meV_per_atom": -15}, "structure": {"cell": {"a": 13.055, "c": 5.583}, "sites": [["La", "4f", 0.2326, 0.2326, 0], ["La", "8i", 0.051, 0.6369, 0], ["As", "8i", 0.2894, 0.5213, 0], ["O", "4d", 0, 0.5, 0.25], ["O", "8i", 0.2079, 0.4142, 0], ["O", "16k", 0.0862, 0.2769, 0.2633], ["Cl", "4g", 0.1674, 0.8326, 0]], "relaxed_in": "r²SCAN", "before_relaxation": {"source": "a calculated one from the Materials Project", "space_group": "P4_2/mnm", "cell": {"a": 13.096, "c": 5.645}, "sites": [["La", "4f", 0.231, 0.231, 0], ["La", "8i", 0.0518, 0.6365, 0], ["As", "8i", 0.2914, 0.52, 0], ["O", "4d", 0, 0.5, 0.25], ["O", "8i", 0.2095, 0.4111, 0], ["O", "16k", 0.0851, 0.2766, 0.2617], ["Cl", "4g", 0.1673, 0.8327, 0]]}}, "notes_on_the_results": {"notes": ["Through its 6 O and 2 Cl, La1 shares faces with 4 La, edges with 2 La, and corners with 2 La and 6 As. Through its 8 O and 1 Cl, La2 shares faces with 2 La, edges with 6 La and 3 As, and corners with 3 La. Through its 3 O, As shares edges with 3 La, and corners with 3 La.", "The formation energy is relative to double hcp La, black As (not its usual form), O₂ molecules and Cl₂ molecules.", "The relaxed crystal is itself among the listed phases, one from the Materials Project, and the Materials Project or the COD lists a sample in its space group.", "No moments survive from a start with parallel spins.", "The band gap is direct, at Γ."]}, "run_times": {"relaxation_and_ground_state": ["The learned potential PET-MAD, first guess at the structure, which DFT may not use (52 atoms): 19 s on 4 vCPUs (AMD EPYC).", "r²SCAN single point, 2 runs (52 atoms): 22 s (63 k-points) and 23 s (12 k-points, spin-polarised) on 16 vCPUs (AMD EPYC).", "r²SCAN relaxation (52 atoms, 12 k-points, 6 steps): 21 s on 16 vCPUs (AMD EPYC).", "r²SCAN single point with band energies, 2 runs (52 atoms, 12 k-points): 16 s (bands at 3 k-points) and 33 s (bands at 33 k-points) on 16 vCPUs (AMD EPYC).", "Together these used 32 vCPU-minutes."]}}